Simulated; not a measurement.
{"material": "amorphous SiO₂/largely crystalline HfO₂ with an oxide layer of 75% Mg and 25% B", "family": "dipole layers between amorphous silica and largely crystalline hafnia", "design": {"dopant": "Mg", "codopant": "B", "share": 25}, "added_cations_1e14_per_cm2": {"B": 1.81, "Mg": 5.44}, "method": "Learned potentials made this structure. NEP89 quenched the two films, and PET-MAD relaxed them, and then, with every mass set to 25 u, melted the middle of the stack at 5000 K, held it at 3200 K for 4.5 ps, cooled it to 1400 K in 9 ps and then to 100 K, and relaxed it. r²SCAN at 500 eV (PAW, Γ point, dipole correction) then relaxed it for up to 12 steps, towards 0.12 eV/Å. Atoms tagged 0 stayed where the potentials put them, and those tagged 2 moved as one body. The undoped stacks' and crystalline oxides' values were calculated beforehand in the DFT code, with the same PAW files. A threshold shift is the vacuum step of a blank, which is the same stack with a layer of HfO₂, less this stack's.", "check_against_measurements": "This method missed its check: for six elements, differences between mean shifts were 0.32 V off, where 0.25 was allowed and predicting no change gives 0.44. That supports a large change's direction, and not its size. The other quantities are unchecked.", "limits": "There is no silicon channel, gate metal or fixed charge, and the layer was put at the interface by hand. The potentials have no explicit long-range electrostatics. PET-MAD's energies favour large dipoles more than r²SCAN's do, so it probably exaggerates differences between layers. The slab's free faces can set its gap. The melt's height is fixed by an assumed volume for each oxide, which the added thickness mostly repeats.", "note": "This is one small glass. Its step scatters from glass to glass by 0.6 to 1.2 V, depending on the layer, so only the mean of many is a prediction. A state's shares are as the DFT code divides it among the atoms, and another division would give other shares.", "zero_of_the_shifts": "The blank only adds HfO₂ to HfO₂, which should shift nothing, yet its vacuum step lies 0.26 ± 0.05 V from that of the stack with no layer, for an unknown cause. So the zero of these shifts is unsure by about that much, and those from the blank were mostly more negative than the measured ones. This layer's mean shift is negative from the blank and positive from the stack with no layer, so the calculation doesn't show which way it moves a threshold.", "threshold_shift_of_all_cells_V": {"mean": -0.248, "standard_error": 0.075, "cells": 127, "mean_from_the_stack_with_no_layer": 0.017}, "r2SCAN": {"vacuum_step_hafnia_less_silica_eV": -1.315, "slab_gap_eV": 4.104, "highest_filled_state_shares": {"O": 0.96, "Si": 0.0, "Hf": 0.04, "B": 0.0, "Mg": 0.0}, "lowest_empty_state_shares": {"O": 0.46, "Si": 0.01, "Hf": 0.49, "B": 0.01, "Mg": 0.03}, "threshold_shift_V": 0.038, "largest_force_left_eV_per_angstrom": 0.102, "dopants": {"B": {"effective_coordination_number": 2.94, "oxygen_bond_angstrom": 1.375, "share_of_its_oxygens_on_Si": 0.17, "share_of_its_oxygens_on_Hf": 0.67}, "Mg": {"effective_coordination_number": 4.25, "oxygen_bond_angstrom": 2.022, "share_of_its_oxygens_on_Si": 0.65, "share_of_its_oxygens_on_Hf": 0.54}}, "Si_O_Si_bridges": 39, "oxygens_on_one_Si": 19, "O_O_bonds": 0}, "structure_from_the_learned_potentials": {"cell_angstrom": [10.5, 10.5, 28.0], "elements": "O O O O O O Si O Si Si Si O O O O O Si Si Si O O O O O O Si Si Si O O O Si O O O O Si O O O O Si O O O O Si Si O O Si Si O O Si O O O O O Si Si Si Si O O O Si O O O Si O O Hf O O Hf Hf Hf O O O Hf O O O O Hf O O O Hf O O Hf O O O O Hf O Hf O O Hf O O O O O O Hf Hf Hf O Hf Hf O O O Hf Hf O Hf O O O Hf O Hf O O O O O O O O Hf Hf O O Hf B O Mg O Mg Mg O Mg O O O Mg O O O B Mg", "tags": "01000110010010111010110110011101111010000110111101110000110000011010101022221112112112212212212122211122122221112211111112221112121121212122221111111111111111111", "positions_angstrom": [[2.609, 7.785, 8.236], [8.494, 6.803, 14.282], [5.663, 5.964, 8.452], [4.306, 8.141, 6.287], [8.296, 1.01, 6.124], [8.298, 8.247, 12.046], [9.92, 10.425, 13.87], [8.242, 5.737, 7.448], [5.286, 4.387, 8.386], [9.207, 7.209, 12.881], [10.488, 8.053, 6.401], [6.395, 3.799, 7.377], [1.244, 3.938, 10.624], [2.153, 3.563, 5.667], [5.173, 3.852, 9.878], [0.233, 1.587, 10.31], [1.007, 2.46, 11.386], [8.825, 5.439, 5.961], [1.238, 7.427, 9.105], [3.838, 4.085, 7.724], [6.815, 2.022, 10.519], [2.47, 5.353, 15.984], [0.274, 1.742, 5.957], [7.361, 4.505, 11.208], [8.852, 0.132, 12.637], [6.728, 1.001, 6.454], [0.624, 3.317, 6.202], [6.414, 8.909, 16.161], [7.847, 6.668, 9.742], [9.692, 9.695, 10.338], [6.477, 1.127, 8.082], [6.197, 0.746, 9.678], [0.457, 4.984, 14.141], [7.083, 10.052, 10.443], [5.407, 3.398, 12.458], [6.797, 8.0, 7.471], [0.502, 4.413, 9.192], [1.538, 8.068, 5.883], [9.853, 0.628, 8.152], [2.889, 5.972, 6.212], [6.051, 10.086, 6.03], [1.78, 4.382, 14.844], [2.991, 4.23, 13.715], [4.785, 4.361, 5.307], [4.306, 0.729, 13.069], [1.233, 5.806, 9.008], [3.646, 0.631, 11.623], [0.152, 0.19, 9.472], [9.567, 6.902, 5.663], [9.453, 4.533, 9.622], [8.424, 9.714, 11.324], [8.48, 5.413, 10.554], [9.976, 4.324, 5.632], [4.895, 9.647, 8.352], [7.15, 6.618, 8.265], [6.222, 2.207, 5.47], [3.279, 8.563, 14.587], [1.554, 10.057, 9.162], [7.487, 4.775, 5.198], [0.604, 3.731, 7.756], [3.409, 4.463, 6.19], [5.507, 8.925, 7.033], [6.265, 3.812, 5.756], [6.17, 3.397, 11.088], [4.629, 5.838, 14.318], [0.049, 7.833, 8.053], [0.939, 10.16, 13.374], [2.859, 7.511, 6.652], [9.434, 5.934, 11.805], [9.984, 9.557, 6.052], [9.515, 9.285, 14.967], [9.77, 0.587, 6.545], [8.892, 3.715, 20.788], [1.899, 8.966, 20.795], [7.142, 10.38, 21.273], [3.642, 1.32, 22.802], [0.079, 5.236, 19.144], [1.799, 9.336, 18.383], [1.691, 5.473, 17.968], [5.394, 2.467, 22.376], [5.074, 5.842, 17.074], [5.952, 7.526, 15.476], [3.648, 9.011, 22.753], [9.357, 7.544, 16.092], [9.407, 3.366, 16.559], [1.895, 6.244, 20.985], [7.145, 6.57, 22.797], [1.399, 3.242, 17.898], [7.144, 5.129, 21.272], [1.895, 3.716, 20.79], [0.046, 2.78, 12.636], [5.397, 3.713, 20.789], [3.643, 10.379, 21.276], [7.088, 10.382, 19.146], [8.894, 8.964, 20.791], [3.901, 7.103, 16.0], [0.146, 6.57, 22.799], [5.393, 0.992, 20.987], [7.144, 1.321, 22.798], [1.695, 0.245, 17.012], [2.056, 8.554, 12.886], [7.961, 6.03, 16.702], [8.893, 2.467, 22.373], [3.645, 3.762, 22.747], [3.079, 9.599, 11.476], [1.896, 7.715, 22.377], [1.894, 0.994, 20.987], [0.144, 1.322, 22.8], [3.646, 6.568, 22.798], [6.448, 1.424, 16.946], [10.323, 8.464, 17.695], [10.478, 5.972, 16.802], [0.144, 10.381, 21.276], [3.644, 5.129, 21.271], [8.988, 9.731, 18.604], [6.602, 10.04, 15.041], [9.021, 4.777, 17.907], [9.643, 3.41, 14.325], [7.205, 4.738, 18.964], [3.441, 4.866, 19.039], [4.715, 1.876, 15.382], [5.395, 7.716, 22.373], [1.894, 2.467, 22.375], [0.143, 9.012, 22.751], [5.33, 4.293, 18.389], [3.499, 10.317, 19.106], [9.274, 0.769, 17.411], [8.894, 0.991, 20.985], [6.609, 5.432, 15.318], [5.392, 8.964, 20.788], [5.317, 0.475, 18.452], [0.291, 10.374, 19.258], [5.395, 6.241, 20.983], [4.528, 2.374, 18.498], [7.142, 9.013, 22.748], [5.083, 9.383, 17.021], [7.144, 3.764, 22.749], [7.822, 4.16, 14.356], [0.141, 3.763, 22.746], [0.144, 5.131, 21.272], [8.895, 7.716, 22.376], [8.895, 6.243, 20.985], [2.54, 7.452, 17.609], [0.479, 1.82, 16.817], [3.564, 5.542, 13.508], [2.494, 1.822, 11.672], [4.615, 10.396, 14.764], [1.366, 7.61, 10.712], [3.329, 9.492, 9.35], [4.218, 2.607, 13.617], [2.814, 6.407, 12.79], [2.682, 2.712, 19.243], [5.969, 3.674, 16.393], [4.603, 0.746, 10.295], [7.806, 8.74, 17.029], [1.054, 5.883, 11.841], [9.638, 1.319, 14.8], [1.287, 2.893, 15.239], [0.288, 7.53, 13.138], [5.686, 2.308, 16.201], [8.035, 0.641, 15.896]]}, "structure_after_r2SCAN": {"cell_angstrom": [10.5, 10.5, 28.0], "elements": "O O O O O O Si O Si Si Si O O O O O Si Si Si O O O O O O Si Si Si O O O Si O O O O Si O O O O Si O O O O Si Si O O Si Si O O Si O O O O O Si Si Si Si O O O Si O O O Si O O Hf O O Hf Hf Hf O O O Hf O O O O Hf O O O Hf O O Hf O O O O Hf O Hf O O Hf O O O O O O Hf Hf Hf O Hf Hf O O O Hf Hf O Hf O O O Hf O Hf O O O O O O O O Hf Hf O O Hf B O Mg O Mg Mg O Mg O O O Mg O O O B Mg", "tags": "01000110010010111010110110011101111010000110111101110000110000011010101022221112112112212212212122211122122221112211111112221112121121212122221111111111111111111", "positions_angstrom": [[2.609, 7.785, 8.236], [8.42, 6.836, 14.091], [5.663, 5.964, 8.452], [4.306, 8.141, 6.287], [8.296, 1.01, 6.124], [8.242, 8.294, 11.972], [9.918, 10.523, 13.679], [8.242, 5.737, 7.448], [5.286, 4.387, 8.386], [9.209, 7.276, 12.75], [10.488, 8.053, 6.401], [6.395, 3.799, 7.377], [1.338, 3.88, 10.474], [2.153, 3.563, 5.667], [5.197, 3.838, 9.872], [0.629, 1.377, 10.205], [1.13, 2.445, 11.267], [8.825, 5.439, 5.961], [1.226, 7.687, 9.158], [3.838, 4.085, 7.724], [6.903, 2.07, 10.501], [2.507, 5.482, 15.678], [0.274, 1.742, 5.957], [7.393, 4.574, 11.149], [8.78, 0.23, 12.511], [6.728, 1.001, 6.454], [0.624, 3.317, 6.202], [6.494, 9.072, 15.858], [7.877, 6.714, 9.709], [9.591, 9.69, 10.283], [6.477, 1.127, 8.082], [6.214, 0.83, 9.667], [0.551, 5.051, 13.738], [6.991, 10.079, 10.419], [5.512, 3.441, 12.456], [6.797, 8.0, 7.471], [0.531, 4.501, 9.156], [1.538, 8.068, 5.883], [9.853, 0.628, 8.152], [2.889, 5.972, 6.212], [6.051, 10.086, 6.03], [1.833, 4.492, 14.554], [3.074, 4.331, 13.474], [4.785, 4.361, 5.307], [4.495, 0.749, 12.908], [1.135, 5.972, 9.237], [3.733, 0.71, 11.53], [0.128, 0.064, 9.43], [9.567, 6.902, 5.663], [9.471, 4.501, 9.589], [8.33, 9.757, 11.276], [8.524, 5.444, 10.478], [9.976, 4.324, 5.632], [4.895, 9.647, 8.352], [7.15, 6.618, 8.265], [6.222, 2.207, 5.47], [3.291, 8.702, 14.347], [1.388, 9.631, 9.11], [7.487, 4.775, 5.198], [0.604, 3.731, 7.756], [3.409, 4.463, 6.19], [5.507, 8.925, 7.033], [6.265, 3.812, 5.756], [6.235, 3.439, 11.07], [4.708, 5.971, 14.044], [0.049, 7.833, 8.053], [0.91, 10.277, 13.104], [2.859, 7.511, 6.652], [9.491, 6.025, 11.68], [9.984, 9.557, 6.052], [9.543, 9.363, 14.744], [9.77, 0.587, 6.545], [8.893, 3.952, 20.391], [1.9, 9.202, 20.398], [7.144, 10.616, 20.876], [3.644, 1.556, 22.405], [0.081, 5.478, 18.783], [1.794, 9.495, 18.025], [1.7, 5.687, 17.625], [5.395, 2.703, 21.979], [5.139, 6.071, 16.795], [5.997, 7.717, 15.143], [3.649, 9.248, 22.356], [9.396, 7.634, 15.839], [9.393, 3.458, 16.245], [1.897, 6.481, 20.588], [7.146, 6.807, 22.4], [1.33, 3.372, 17.601], [7.145, 5.366, 20.875], [1.896, 3.953, 20.394], [0.03, 2.752, 12.383], [5.398, 3.95, 20.392], [3.645, 10.615, 20.88], [7.094, 10.59, 18.768], [8.895, 9.2, 20.394], [3.961, 7.261, 15.695], [0.147, 6.807, 22.403], [5.394, 1.229, 20.591], [7.146, 1.558, 22.401], [1.701, 0.335, 16.595], [2.006, 8.634, 12.682], [7.987, 6.131, 16.45], [8.894, 2.704, 21.976], [3.647, 3.998, 22.35], [3.073, 9.743, 11.307], [1.898, 7.952, 21.98], [1.896, 1.23, 20.59], [0.145, 1.558, 22.403], [3.647, 6.805, 22.401], [6.42, 1.687, 16.653], [10.353, 8.547, 17.443], [10.518, 6.039, 16.408], [0.146, 10.617, 20.879], [3.646, 5.366, 20.875], [8.977, 9.872, 18.247], [6.704, 10.248, 14.8], [9.035, 4.867, 17.603], [9.691, 3.514, 14.049], [7.21, 4.89, 18.63], [3.439, 5.057, 18.671], [4.565, 1.988, 15.214], [5.396, 7.953, 21.976], [1.896, 2.703, 21.978], [0.145, 9.248, 22.354], [5.333, 4.491, 18.042], [3.486, 10.52, 18.726], [9.226, 0.91, 17.072], [8.895, 1.227, 20.588], [6.681, 5.599, 14.978], [5.394, 9.201, 20.392], [5.308, 0.673, 18.107], [0.297, 10.603, 18.853], [5.396, 6.478, 20.586], [4.507, 2.572, 18.155], [7.143, 9.249, 22.351], [5.119, 9.577, 16.666], [7.146, 4.0, 22.353], [7.878, 4.24, 14.096], [0.143, 4.0, 22.35], [0.145, 5.368, 20.876], [8.896, 7.953, 21.98], [8.896, 6.48, 20.589], [2.552, 7.612, 17.286], [0.472, 1.913, 16.538], [3.631, 5.644, 13.275], [2.639, 1.959, 11.74], [4.612, 10.489, 14.644], [1.389, 7.757, 10.797], [3.323, 9.5, 9.3], [4.142, 2.641, 13.405], [2.841, 6.506, 12.607], [2.682, 2.92, 18.874], [5.864, 3.876, 16.024], [4.614, 0.908, 10.173], [7.82, 8.794, 16.782], [1.1, 5.909, 11.715], [9.7, 1.435, 14.571], [1.304, 3.027, 14.973], [0.249, 7.626, 13.136], [5.575, 2.512, 15.924], [7.967, 1.037, 15.599]]}, "run_times": ["melt and quench of 2 cells with the learned potential PET-MAD, 64 runs (161 atoms): 2,740 to 5,607 s each on 4 vCPUs (AMD EPYC, Intel Xeon).", "r²SCAN relaxation, 128 runs (161 atoms): 110 to 922 s each on 16 vCPUs (AMD EPYC, Intel Xeon).", "HSE06 single point, 4 runs (161 atoms): 529 to 701 s each on 16 vCPUs (AMD EPYC, Intel Xeon)."]}